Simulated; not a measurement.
{"formula": "EuPd2Si2", "space_group": "I4/mmm", "property": "formation and cohesive energy", "units": {"formation energy": "eV per atom", "cohesive energy": "eV per atom"}, "notes": ["These energies are for 0 K, without zero-point motion, and without spin–orbit coupling unless their method names it.", "The starting structure is a calculated one from the Materials Project, with 5 atoms in the primitive cell.", "Each ground state has the lowest of a few collinear magnetic orders, which needn't be the real crystal's.", "A method without structure_from relaxed the crystal itself. Its time sums all of its runs on this crystal, with any search of magnetic orders. A method with structure_from starts from that ground state, whose runs its time leaves out, and so does one with relaxed_again_from, which then relaxes the crystal by its own method. Runs on elements and free atoms, which many crystals share, are mostly left out too. Machines differ, so like runs' times can differ severalfold. K-points are counted before symmetry."], "calculated": {"the local density approximation": [{"method": "LDA", "program": "our DFT code", "notes": ["Its PAW files were made for PBE, and in tests two programs' LDA formation energies typically differed by 0.01 eV per atom, and by 0.02 in oxides."], "values": {"formation energy": -0.931}, "magnetic_order": "antiferromagnetic", "vCPU_hours": 0.3, "longest_run": "Our DFT code, LDA single point (10 atoms, 256 k-points, spin-polarised, light settings): 21 s on 4 vCPUs (AMD EPYC)"}], "GGAs": [{"method": "BLYP", "program": "our DFT code", "values": {"formation energy": -0.715}, "magnetic_order": "antiferromagnetic", "vCPU_hours": 0.31, "longest_run": "Our DFT code, BLYP single point (10 atoms, 256 k-points, spin-polarised, light settings): 22 s on 4 vCPUs (AMD EPYC)", "notes_on_the_results": {"notes": ["Its formation energy is from bcc Eu (space group Im-3m, antiferromagnetic in BLYP), fcc Pd (space group Fm-3m, ferromagnetic in BLYP, unlike the real metal) and Si (space group Fd-3m)."]}}, {"method": "PBE", "program": "our DFT code", "values": {"formation energy": -0.838}, "magnetic_order": "antiferromagnetic", "vCPU_hours": 0.37, "longest_run": "Our DFT code, PBE relaxation (5 atoms, 972 k-points, spin-polarised, 6 steps): 33 s on 16 vCPUs (Intel Xeon)"}, {"method": "PBEsol", "program": "our DFT code", "values": {"formation energy": -0.911}, "magnetic_order": "antiferromagnetic", "vCPU_hours": 0.29, "longest_run": "Our DFT code, PBEsol single point (10 atoms, 256 k-points, spin-polarised, light settings): 20 s on 4 vCPUs (AMD EPYC)"}, {"method": "revPBE", "program": "our DFT code", "values": {"formation energy": -0.808}, "magnetic_order": "antiferromagnetic", "vCPU_hours": 0.23, "longest_run": "Our DFT code, revPBE single point (10 atoms, 256 k-points, spin-polarised, light settings): 22 s on 4 vCPUs (AMD EPYC)", "notes_on_the_results": {"notes": ["Its formation energy is from bcc Eu (space group Im-3m, antiferromagnetic in revPBE), fcc Pd (space group Fm-3m, ferromagnetic in revPBE, unlike the real metal) and Si (space group Fd-3m)."]}}, {"method": "RPBE", "program": "our DFT code", "values": {"formation energy": -0.795}, "magnetic_order": "antiferromagnetic", "vCPU_hours": 0.26, "longest_run": "Our DFT code, RPBE single point (10 atoms, 486 k-points, spin-polarised): 22 s on 4 vCPUs (AMD EPYC)", "notes_on_the_results": {"notes": ["Its formation energy is from hcp Eu (space group P6_3/mmc, ferromagnetic in RPBE; RPBE puts this form 24 meV per atom lower than bcc Eu), fcc Pd (space group Fm-3m, ferromagnetic in RPBE, unlike the real metal) and Si (space group Fd-3m)."]}}], "GGAs with dispersion forces": [{"method": "PBE+D3", "program": "our DFT code", "values": {"formation energy": -0.883}, "magnetic_order": "antiferromagnetic", "vCPU_hours": 0.32, "longest_run": "Our DFT code, PBE+D3 single point (10 atoms, 256 k-points, spin-polarised, light settings): 20 s on 4 vCPUs (AMD EPYC)"}, {"method": "revPBE+D3", "program": "our DFT code", "values": {"formation energy": -0.886}, "magnetic_order": "antiferromagnetic", "vCPU_hours": 0.27, "longest_run": "Our DFT code, revPBE+D3 single point (10 atoms, 576 k-points, spin-polarised): 23 s on 4 vCPUs (AMD EPYC)"}, {"method": "rVV10", "program": "VASP 6.6.1", "values": {"formation energy": -0.768}, "magnetic_order": "antiferromagnetic", "notes_on_the_results": {"notes": ["Its formation energy is from bcc Eu (space group Im-3m, antiferromagnetic in rVV10), fcc Pd (space group Fm-3m, ferromagnetic in rVV10, unlike the real metal) and Si (space group Fd-3m)."]}}, {"method": "vdW-DF2", "program": "VASP 6.6.1", "values": {"formation energy": -0.634}, "magnetic_order": "antiferromagnetic", "notes_on_the_results": {"notes": ["Its formation energy is from bcc Eu (space group Im-3m, antiferromagnetic in vdW-DF2), fcc Pd (space group Fm-3m, ferromagnetic in vdW-DF2, unlike the real metal) and Si (space group Fd-3m)."]}}], "meta-GGAs": [{"method": "LAK", "program": "VASP 6.6.1", "values": {"formation energy": -0.669}, "magnetic_order": "antiferromagnetic", "notes_on_the_results": {"notes": ["Its formation energy is from hcp Eu (space group P6_3/mmc, ferromagnetic in LAK; LAK puts this form 55 meV per atom lower than bcc Eu), fcc Pd (space group Fm-3m, ferromagnetic in LAK, unlike the real metal) and Si (space group Fd-3m)."]}}, {"method": "r²SCAN", "program": "our DFT code", "values": {"formation energy": -0.851, "cohesive energy": 4.79}, "magnetic_order": "antiferromagnetic", "vCPU_hours": 0.37, "longest_run": "Our DFT code, r²SCAN single point (10 atoms, 486 k-points, spin-polarised): 29 s on 4 vCPUs (AMD EPYC)", "notes_on_the_results": {"notes": ["Its formation energy is from distorted bcc Eu (space group Cmme, antiferromagnetic in r²SCAN), fcc Pd (space group Fm-3m, ferromagnetic in r²SCAN, unlike the real metal; the moments lower it by about 10 meV per atom) and Si (space group Fd-3m)."]}}, {"method": "r²SCAN+D3", "program": "our DFT code", "values": {"formation energy": -0.873}, "magnetic_order": "antiferromagnetic", "vCPU_hours": 0.44, "longest_run": "Our DFT code, r²SCAN+D3 single point (10 atoms, 486 k-points, spin-polarised): 29 s on 4 vCPUs (AMD EPYC)", "notes_on_the_results": {"notes": ["Its formation energy is from distorted bcc Eu (space group Cmme, antiferromagnetic in r²SCAN+D3), fcc Pd (space group Fm-3m, ferromagnetic in r²SCAN+D3, unlike the real metal; the moments lower it by about 10 meV per atom) and Si (space group Fd-3m)."]}}, {"method": "r²SCAN+D4", "program": "our DFT code", "values": {"formation energy": -0.866}, "magnetic_order": "antiferromagnetic", "vCPU_hours": 0.31, "longest_run": "Our DFT code, r²SCAN+D4 single point (10 atoms, 486 k-points, spin-polarised): 33 s on 4 vCPUs (AMD EPYC)", "notes_on_the_results": {"notes": ["Its formation energy is from distorted bcc Eu (space group Cmme, antiferromagnetic in r²SCAN+D4), fcc Pd (space group Fm-3m, ferromagnetic in r²SCAN+D4, unlike the real metal; the moments lower it by about 10 meV per atom) and Si (space group Fd-3m)."]}}, {"method": "r²SCAN+rVV10", "program": "our DFT code", "values": {"formation energy": -0.866, "cohesive energy": 5.05}, "magnetic_order": "antiferromagnetic", "vCPU_hours": 0.51, "longest_run": "Our DFT code, r²SCAN+rVV10 relaxation (5 atoms, 512 k-points, spin-polarised, 5 steps): 24 s on 16 vCPUs (Intel Xeon)", "notes_on_the_results": {"notes": ["Its formation energy is from distorted bcc Eu (space group Cmme, antiferromagnetic in r²SCAN+rVV10), fcc Pd (space group Fm-3m, ferromagnetic in r²SCAN+rVV10, unlike the real metal; the moments lower it by about 10 meV per atom) and Si (space group Fd-3m)."]}}], "hybrid functionals": [{"method": "B3LYP", "program": "our DFT code", "values": {"formation energy": -0.729}, "magnetic_order": "antiferromagnetic, undecided", "vCPU_hours": 6.7, "longest_run": "Our DFT code, B3LYP relaxation (10 atoms, 108 k-points, spin-polarised, 6 steps): 11 min on 16 vCPUs (AMD EPYC)", "notes_on_the_results": {"notes": ["Its formation energy is from distorted bcc Eu (space group Cmme, antiferromagnetic in the lowest state that our search found in B3LYP), fcc Pd (space group Fm-3m, ferromagnetic in the lowest state that our search found in B3LYP, unlike the real metal) and Si (space group Fd-3m)."]}}, {"method": "HSE06", "program": "our DFT code", "values": {"formation energy": -0.824}, "magnetic_order": "antiferromagnetic, undecided", "vCPU_hours": 4.9, "longest_run": "Our DFT code, HSE06 relaxation (10 atoms, 108 k-points, spin-polarised, 5 steps): 6.3 min on 16 vCPUs (AMD EPYC)", "notes_on_the_results": {"notes": ["Its formation energy is from distorted bcc Eu (space group Cmme, antiferromagnetic in the lowest state that our search found in HSE06), fcc Pd (space group Fm-3m, ferromagnetic in the lowest state that our search found in HSE06, unlike the real metal; the moments lower it by about 50 meV per atom) and Si (space group Fd-3m)."]}}, {"method": "HSE06+D3", "program": "our DFT code", "values": {"formation energy": -0.904}, "magnetic_order": "antiferromagnetic, undecided", "vCPU_hours": 6.2, "longest_run": "Our DFT code, HSE06+D3 relaxation (10 atoms, 108 k-points, spin-polarised, 5 steps): 7.3 min on 16 vCPUs (Intel Xeon)", "notes_on_the_results": {"notes": ["Its formation energy is from distorted bcc Eu (space group Cmme, antiferromagnetic in the lowest state that our search found in HSE06+D3), fcc Pd (space group Fm-3m, ferromagnetic in the lowest state that our search found in HSE06+D3, unlike the real metal; the moments lower it by about 50 meV per atom) and Si (space group Fd-3m)."]}}, {"method": "HSEsol", "program": "our DFT code", "values": {"formation energy": -0.877}, "magnetic_order": "antiferromagnetic, undecided", "vCPU_hours": 5.5, "longest_run": "Our DFT code, HSEsol relaxation (10 atoms, 108 k-points, spin-polarised, 6 steps): 6.6 min on 16 vCPUs (AMD EPYC)", "notes_on_the_results": {"notes": ["Its formation energy is from distorted bcc Eu (space group Cmme, antiferromagnetic in the lowest state that our search found in HSEsol), fcc Pd (space group Fm-3m, ferromagnetic in the lowest state that our search found in HSEsol, unlike the real metal) and Si (space group Fd-3m)."]}}, {"method": "PBE0", "program": "our DFT code", "values": {"formation energy": -0.824}, "magnetic_order": "antiferromagnetic, undecided", "vCPU_hours": 6.0, "longest_run": "Our DFT code, PBE0 relaxation (10 atoms, 108 k-points, spin-polarised, 5 steps): 7.3 min on 16 vCPUs (AMD EPYC)", "notes_on_the_results": {"notes": ["Its formation energy is from distorted bcc Eu (space group Cmme, antiferromagnetic in the lowest state that our search found in PBE0), fcc Pd (space group Fm-3m, ferromagnetic in the lowest state that our search found in PBE0, unlike the real metal) and Si (space group Fd-3m)."]}}, {"method": "r²SCAN0", "program": "our DFT code", "values": {"formation energy": -0.846}, "magnetic_order": "antiferromagnetic, undecided", "vCPU_hours": 7.7, "longest_run": "Our DFT code, r²SCAN0 relaxation (10 atoms, 108 k-points, spin-polarised, 8 steps): 13 min on 16 vCPUs (AMD EPYC)", "notes_on_the_results": {"notes": ["Its formation energy is from distorted bcc Eu (space group Cmme, antiferromagnetic in the lowest state that our search found in r²SCAN0), fcc Pd (space group Fm-3m, ferromagnetic in the lowest state that our search found in r²SCAN0, unlike the real metal) and Si (space group Fd-3m)."]}}, {"method": "r²SCANh", "program": "our DFT code", "values": {"formation energy": -0.847}, "magnetic_order": "antiferromagnetic, undecided", "vCPU_hours": 8.1, "longest_run": "Our DFT code, r²SCANh relaxation (10 atoms, 108 k-points, spin-polarised, 6 steps): 15 min on 16 vCPUs (Intel Xeon)", "notes_on_the_results": {"notes": ["Its formation energy is from distorted bcc Eu (space group Cmme, antiferromagnetic in the lowest state that our search found in r²SCANh), fcc Pd (space group Fm-3m, ferromagnetic in the lowest state that our search found in r²SCANh, unlike the real metal) and Si (space group Fd-3m)."]}}]}, "without_a_value": [{"methods": ["AM05 in VASP", "BEEF-vdW in VASP", "rev-vdW-DF2 in VASP", "optB86b-vdW in VASP", "optB88-vdW in VASP", "vdW-DF-cx in VASP", "vdW-DF3-opt2 in VASP"], "why": "It gave no result. The electrons did not reach self-consistency."}, {"methods": ["SCAN in VASP"], "why": "Our set-up doesn't run it."}, {"methods": ["revTPSS in VASP"], "why": "Our set-up doesn't run it."}, {"methods": ["MS2 in VASP"], "why": "Our set-up doesn't run it."}, {"methods": ["r²SCAN-L in VASP"], "why": "Our set-up doesn't run it."}, {"methods": ["OFR2 in VASP"], "why": "Our set-up doesn't run it."}]}